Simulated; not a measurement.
{"formula": "Zr5Ru3", "space_group": "P4/mmm", "property": "Bader charges", "method": {"name": "r²SCAN, with Bader's analysis of an all-electron density by linearised augmented plane waves (LAPW), on the structure that was relaxed by PAW", "program": "The DFT code, after a first analysis in the DFT code", "known_error": "LAPW is used since a first analysis by PAW showed a very flat density between the atoms. There a small change of the density can create, remove or multiply the electrons outside the atoms, and the DFT code warns that even a small error or strain can change an atom's charge by over 1 e. We give no figure for LAPW's own error, and these values are for one functional, one volume and one k-mesh, and for its default basis. A larger basis can still change or remove a faint maximum."}, "notes": ["Sites are numbered by element in the order of the structure's list, and are given only where an element's atoms differ by 0.05 e or more.", "A Bader charge is not an oxidation state: in a salt it's usually smaller, and in an alloy it also counts how the atoms share the space.", "Our own script averages the atoms' charges, and gives any maximum of the density on a bond between two like atoms of a non-metal or metalloid to those atoms.", "Electrons between the atoms, as in an electride, count as an atom's unless the density has a maximum there."], "structure": {"cell": {"a": 3.278, "c": 13.846}, "sites": [["Zr", "1a", 0, 0, 0], ["Zr", "2g", 0, 0, 0.2339], ["Zr", "2h", 0.5, 0.5, 0.3832], ["Ru", "1b", 0, 0, 0.5], ["Ru", "2h", 0.5, 0.5, 0.1169]], "relaxed_in": "r²SCAN", "starting_structure": "a calculated one from the Alexandria database"}, "values": {"mean_charges_e": {"Zr": 1.04, "Ru": -1.65}, "charges_of_unlike_sites_e": {"Zr1": 1.55, "Zr2": 0.9, "Zr3": 0.92, "Ru1": -1.7, "Ru2": -1.62}, "mean_basin_volumes_Å3": {"Zr": 15.9, "Ru": 22.7}, "electrons_outside_the_atoms_per_formula_unit": 0.25}, "ground_state": {"method": "r²SCAN", "program": "dft", "energy_above_hull_meV_per_atom": 22, "magnetic_order": "none"}, "notes_on_the_results": {"notes": ["The density has maxima away from the nuclei, whose 0.25 electrons per formula unit belong to no atom.", "Those maxima are faint: on the way to a nearby nucleus the density falls by at most 0.19%. The charges of a formula unit's atoms add up to the electrons outside the atoms, and so depend on them too.", "No other run in this record confirms LAPW's figures."]}, "run_times": {"this_property": ["r²SCAN single point with Bader charges (8 atoms, 576 k-points): 24 s on 4 vCPUs (AMD EPYC).", "r²SCAN all-electron LAPW single point with Bader charges (8 atoms, 576 k-points): 2.0 min on 4 vCPUs (Intel Xeon).", "Together these used 9.7 vCPU-minutes."]}}